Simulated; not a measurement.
{"formula": "Ca2Ir2ZnSn3", "space_group": "Cm", "property": "relaxed structure and formation energy", "method": {"name": "r²SCAN", "program": "our DFT code", "known_error": "On alloys and other crystals with few anions or none in our tests, it missed measured formation enthalpies by 0.05 eV per atom and volumes by 1.5% on average. Its competing phases and elements may have used any of our builds. Put on one zero, their energies agreed within 0.13 meV per atom in nine of ten, but about one magnetic run in fifty ended in another state."}, "notes": ["A learned potential took the relaxation's first steps, and DFT finished it. No distortion of lower symmetry was looked for, except any that an order of spins or orbitals brings, so the crystal may be unstable against one.", "The values with spin–orbit coupling rest on a further run, with no atom moved. All the others leave it out. In our tests on six compounds, our DFT code and VASP differed by 0.01 eV per atom on average in the coupling's effect on the formation energy.", "The hull is built from a list of measured and predicted phases of these elements, in the same method. Most of those were relaxed by a learned potential and then loosely by DFT, which in a few left the potential's cell as it was.", "In our tests the cohesive energies of 22 transition metals missed by 0.4 eV per atom on average, and a compound carries its elements' errors in proportion.", "The states at the Fermi level are averaged over about 0.1 eV.", "A label such as Ca1 counts that element's sites, in the structure's order.", "The formation energy is relative to fcc Ca, fcc Ir, hcp Zn and grey Sn.", "Our list of phases has no other structure of this formula, so none was compared.", "r²SCAN puts grey tin, the reference for Sn, about 0.1 eV per atom too far below white tin, the metal (against the real difference in Mehl et al., arXiv:2010.07168). So a metal's formation energy can be about 0.1 eV too high for each Sn atom, as our fit to measured intermetallics also finds, with a wide scatter. That changes its energy above the hull only where elemental Sn is a competing phase."], "values": {"formation_energy_eV_per_atom": -0.575, "energy_above_hull_meV_per_atom": 15, "cohesive_energy_eV_per_atom": 4.28, "band_gap_eV": 0.0, "states_at_fermi_level_per_eV_per_atom": 0.41, "unenhanced_sommerfeld_coefficient_mJ_per_K2_per_mol_of_atoms": 0.97, "density_g_per_cm3": 8.53, "volume_Å3_per_atom": 21.56, "magnetic_order": "none", "formation_energy_with_spin_orbit_eV_per_atom": -0.564, "band_gap_with_spin_orbit_eV": 0.0, "states_at_fermi_level_with_spin_orbit_per_eV_per_atom": 0.41, "dimensions_of_bonding": 3, "is_polar": true, "nearest_neighbours_Å": {"Ir–Zn": 2.65, "Ir–Sn": 2.67, "Ca–Ir": 2.94}, "neighbours": {"Ca1": "3 Ir (1 at 2.94 and 2 at 3.21 Å), 7 Sn at 3.20 to 3.45 Å, 3 Zn (1 at 3.27 and 2 at 3.52 Å) and 1 Ca at 3.86 Å", "Ca2": "3 Ir (1 at 3.02 and 2 at 3.16 Å), 2 Zn at 3.20 Å, 8 Sn at 3.30 to 3.55 Å and 1 Ca at 3.86 Å", "Ir1": "4 Sn (1 at 2.67, 2 at 2.69 and 1 at 2.71 Å), 2 Zn at 2.68 Å and 3 Ca (1 at 2.94 and 2 at 3.21 Å)", "Ir2": "1 Zn at 2.65 Å, 5 Sn (2 at 2.72 and 3 at 2.74 Å) and 3 Ca (1 at 3.02 and 2 at 3.16 Å)", "Zn": "3 Ir (1 at 2.65 and 2 at 2.68 Å), 4 Sn (1 at 2.95, 2 at 3.04 and 1 at 3.40 Å) and 5 Ca (2 at 3.20, 1 at 3.27 and 2 at 3.52 Å)", "Sn1": "3 Ir (1 at 2.67 and 2 at 2.74 Å), 3 Zn (2 at 3.04 and 1 at 3.40 Å), 1 Sn at 3.05 Å and 5 Ca (2 at 3.20, 1 at 3.30 and 2 at 3.48 Å)", "Sn2": "3 Ir (1 at 2.71 and 2 at 2.72 Å), 4 Sn (1 at 3.05, 1 at 3.18 and 2 at 3.21 Å) and 5 Ca (2 at 3.26, 1 at 3.45 and 2 at 3.55 Å)", "Sn3": "3 Ir (2 at 2.69 and 1 at 2.74 Å), 1 Zn at 2.95 Å, 3 Sn (1 at 3.18 and 2 at 3.21 Å) and 5 Ca (2 at 3.34, 2 at 3.44 and 1 at 3.45 Å)"}, "lowest_mixture_of_other_formulas": [{"formula": "CaIrSn2", "space_group": "Cmcm", "share_of_atoms": 0.65, "formation_energy_eV_per_atom": -0.629, "structure_is_from": "the Materials Project"}, {"formula": "CaIr2Zn3", "space_group": "P6/mmm", "share_of_atoms": 0.225, "formation_energy_eV_per_atom": -0.429, "structure_is_by_analogy": true}, {"formula": "Ca3IrSn3", "space_group": "C2/m", "share_of_atoms": 0.087, "formation_energy_eV_per_atom": -0.712, "structure_is_from": "Alexandria"}, {"formula": "CaZnSn", "space_group": "P6_3mc", "share_of_atoms": 0.037, "formation_energy_eV_per_atom": -0.59, "structure_is_from": "the Materials Project"}], "energy_above_that_mixture_meV_per_atom": 15}, "structure": {"cell": {"a": 10.652, "b": 4.307, "c": 7.519, "beta": 89.86}, "sites": [["Ca", "2a", 0, 0, 0], ["Ca", "2a", 0.1336, 0, 0.5227], ["Ir", "2a", 0.2762, 0, 0.0076], ["Ir", "2a", 0.8503, 0, 0.5036], ["Zn", "2a", 0.7246, 0, 0.8088], ["Sn", "2a", 0.4134, 0, 0.7105], ["Sn", "2a", 0.4189, 0, 0.305], ["Sn", "2a", 0.7084, 0, 0.1999]], "relaxed_in": "r²SCAN", "before_relaxation": {"source": "a calculated one from the Open Quantum Materials Database", "space_group": "Cm", "cell": {"a": 10.656, "b": 4.357, "c": 7.562, "beta": 90.15}, "sites": [["Ca", "2a", 0, 0, 0], ["Ca", "2a", 0.1373, 0, 0.5185], ["Ir", "2a", 0.2779, 0, 0.0071], ["Ir", "2a", 0.8532, 0, 0.5055], ["Zn", "2a", 0.7181, 0, 0.8061], ["Sn", "2a", 0.4185, 0, 0.7121], ["Sn", "2a", 0.4227, 0, 0.306], ["Sn", "2a", 0.7108, 0, 0.1991]]}}, "notes_on_the_results": {"notes": ["No lower state came from starting with parallel or opposed spins."]}, "run_times": {"relaxation_and_ground_state": ["The learned potential PET-MAD, first guess at the structure, which DFT may not use (8 atoms): 10 s on 4 vCPUs (Intel Xeon).", "Our DFT code, r²SCAN single point, 4 runs (8 atoms): from 17 s to 23 s (both of those: 240 k-points, light settings) on 4 vCPUs (AMD EPYC), summing to 83 s.", "Our DFT code, r²SCAN single point, 9 runs: from 11 s (8 atoms, 225 k-points, spin-polarised, light settings) to 27 s (16 atoms, 120 k-points, spin-polarised, light settings) on 16 vCPUs (AMD EPYC), summing to 2.5 min.", "Our DFT code, r²SCAN relaxation (8 atoms, 240 k-points, 5 steps): 14 s on 16 vCPUs (AMD EPYC).", "Our DFT code, r²SCAN single point with band energies (8 atoms, 288 k-points, bands at 377 k-points): 19 s on 16 vCPUs (AMD EPYC).", "Our DFT code, r²SCAN single point with density of states (8 atoms, 108 k-points, 864-point k-mesh for the density of states): 14 s on 16 vCPUs (AMD EPYC).", "Our DFT code, r²SCAN+SOC single point with density of states (8 atoms, 108 k-points, 864-point k-mesh for the density of states): 52 s on 16 vCPUs (AMD EPYC).", "Together these used 72 vCPU-minutes."]}}